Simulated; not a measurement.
{"material": "amorphous Ti₀.₇Sc₀.₃O₁.₅₉N₀.₁₈ on monolayer MoS₂", "family": "amorphous insulators on monolayer channels", "design": {"channel": "MoS2", "host": "Ti", "guest": "Sc", "share": 0.3, "nitrogen": 0.1}, "what": "one periodic stack of amorphous Ti₀.₇Sc₀.₃O₁.₅₉N₀.₁₈ and monolayer MoS₂, with two interfaces", "formula": "Mo12Sc13Ti30H8N9O70S24", "method": "A stack is periodic, with one perfect trigonal prismatic sheet of 12 formula units between the two faces of a film of the insulator. The film was melted and quenched alone by the learned potential PET-MAD, with every mass set to 25 u, and four hydrogens on each face, which extra anions balance (two H₂O in an oxide). Restraints kept it within 21 Å, the anions apart, and each hydrogen on an anion near its face. That potential, with D3's dispersion, laid the sheet on the film and set the stack's height. Then r²SCAN+rVV10 relaxed its atoms for up to about eight steps at Γ, and r²SCAN at one other k-point lined up the sheet and the film's middle by the potentials at their atoms. The insulator's edges are medians over 6 cells of the glass alone, which PET-MAD quenched and r²SCAN relaxed. They are from PBE0 with 1/ε∞ of exact exchange, in one snapshot of PET-MAD's zero-point and 300 K vibrations. The sheet is cut from the 2H crystal, as r²SCAN+rVV10 relaxes that. Its edges are the free sheet's in HSE06, each moved as spin–orbit coupling moves r²SCAN's. The code is our DFT code, but for the crystal, the spin–orbit shifts and the glass's ε∞, which are VASP's.", "check_against_measurements": {"summary": "This method failed its check, against 20 barriers for holes by photoemission on MoS₂ and WS₂ of one or more layers. A change of insulator was 1.31 eV off (root mean square), where 0.5 was allowed and predicting no change gives 1.28. The values were 1.0 eV off, and the worst, one each of TiO₂ and ZnO, 2.5 eV. Three changes of channel on silica were 0.95 eV off, against 0.57. Six conduction edges by internal photoemission were from 0.4 eV too low to 1.4 eV too high. These figures are from before hydrogen was tethered to the anions in the melt. The channel's gap, which the barrier for electrons subtracts, is unchecked, as are the density, the permittivity and the bonds.", "properties": {}}, "caveats": ["The barriers rest on the dipoles of the film's faces, which the potential and the assumed amount of hydrogen set, and the standard errors leave that out. The potential feels no long-range field, and nothing keeps a film unpolarised. So a stack's barriers are for the film's middle, between faces whose own can differ by 2 eV. An insulator that is grown on a sheet may meet it quite differently, and its screening of the sheet's gap isn't included.", "A stack has a gap if r²SCAN gives it over 0.3 eV at its one k-point. The others are averaged in, and the mean is unsound if they are the majority.", "By our own rule, a cell is partly crystallised if its cations' strongest Bragg peak is over half a perfect crystal's. Glassy ones have 0.15 to 0.4 of it, and some lie between.", "The hybrid's gaps of these glasses can miss those of real films by about 2 eV either way. Silica's is 9.9 eV against a measured 8.9 (Afanas'ev and Stesmans, 2000).", "The quick quench leaves defects in some films, such as molecules of water, or silicon with under four anions."], "against_photoemission": "This very pair wasn't compared. In the check's TiO₂ on monolayer MoS₂, the barrier for holes is within 0.1 eV of one group's measured value. In the check's TiO₂ on multilayer MoS₂, the barrier for holes is 2.49 eV above one group's measured value. Those two groups' measurements conflict by about 2.5 eV, once the calculated change with thickness is allowed for. Nitrogen moves the valence edge, and this design may miss by another amount.", "this_stack": {"electron_barrier_ev": 1.185, "hole_barrier_ev": 0.829, "r2scan_gap_at_one_k_point_ev": 2.09}, "mean_of_all_stacks": {"electron_barrier_ev": 0.881, "hole_barrier_ev": 1.134, "percent_with_a_gap": 100.0}, "partly_crystallised": false, "strongest_bragg_peak_of_the_cations": 0.219, "closest_pair_across_without_hydrogen": {"atoms": "S–O", "angstrom": 2.97}, "hydrogens_on_no_anion": 0, "oxygens_with_two_or_more_hydrogens": 1, "quench_ps": 13.8, "structure_from_learned_potential": {"lattice_angstrom": [[11.0, 0.0, 0.0], [-5.5, 9.526, 0.0], [0.0, 0.0, 23.381]], "sites_fractional": [["Mo", 0.1811, 0.7049, 0.0703], ["S", 0.8516, 0.3734, 0.0041], ["S", 0.8486, 0.3726, 0.1371], ["Mo", 0.3484, 0.0393, 0.0705], ["S", 0.0154, 0.7052, 0.0034], ["S", 0.0154, 0.7061, 0.1366], ["Mo", 0.1816, 0.2053, 0.0714], ["S", 0.8484, 0.8709, 0.0036], ["S", 0.8501, 0.8732, 0.1368], ["Mo", 0.3473, 0.5378, 0.0719], ["S", 0.0172, 0.2066, 0.0041], ["S", 0.0142, 0.2049, 0.1372], ["Mo", 0.5146, 0.8724, 0.0699], ["S", 0.1826, 0.5382, 0.0044], ["S", 0.1803, 0.539, 0.1376], ["Mo", 0.515, 0.3733, 0.0718], ["S", 0.182, 0.0399, 0.0042], ["S", 0.1813, 0.0378, 0.137], ["Mo", 0.6829, 0.7056, 0.071], ["S", 0.3474, 0.3719, 0.0057], ["S", 0.3475, 0.3713, 0.1387], ["Mo", 0.8501, 0.0391, 0.0697], ["S", 0.5142, 0.7033, 0.0048], ["S", 0.5166, 0.7079, 0.1368], ["Mo", 0.6833, 0.2084, 0.0697], ["S", 0.3482, 0.8723, 0.0041], ["S", 0.3484, 0.8729, 0.1363], ["Mo", 0.8494, 0.5392, 0.0704], ["S", 0.5162, 0.2093, 0.0048], ["S", 0.5162, 0.2057, 0.1373], ["Mo", 0.0154, 0.8716, 0.0701], ["S", 0.6811, 0.5389, 0.0046], ["S", 0.6838, 0.5399, 0.1377], ["Mo", 0.0158, 0.3721, 0.0708], ["S", 0.6822, 0.0394, 0.0031], ["S", 0.6831, 0.0428, 0.134], ["O", 0.9749, 0.4755, 0.846], ["O", 0.1063, 0.4853, 0.7459], ["O", 0.2902, 0.8281, 0.8699], ["O", 0.5251, 0.2968, 0.2941], ["N", 0.5371, 0.4981, 0.3804], ["O", 0.4977, 0.7195, 0.5805], ["O", 0.6522, 0.975, 0.7742], ["Sc", 0.8941, 0.1989, 0.6271], ["Sc", 0.4505, 0.5774, 0.5183], ["O", 0.3905, 0.8433, 0.6462], ["Ti", 0.184, 0.2003, 0.7678], ["O", 0.0117, 0.9073, 0.6033], ["O", 0.899, 0.1166, 0.7047], ["O", 0.5092, 0.1491, 0.4895], ["Ti", 0.3228, 0.557, 0.7406], ["O", 0.6727, 0.5473, 0.8179], ["Sc", 0.0281, 0.5742, 0.6931], ["Ti", 0.283, 0.9371, 0.6648], ["O", 0.5905, 0.3926, 0.6909], ["O", 0.4484, 0.4201, 0.8837], ["O", 0.7995, 0.7349, 0.5135], ["Ti", 0.5068, 0.9051, 0.7208], ["O", 0.8097, 0.8109, 0.4131], ["O", 0.6586, 0.9239, 0.2453], ["Ti", 0.4855, 0.2282, 0.7305], ["O", 0.3056, 0.1236, 0.6714], ["O", 0.5733, 0.7299, 0.4605], ["O", 0.1261, 0.8025, 0.706], ["O", 0.0958, 0.2056, 0.6252], ["Sc", 0.7334, 0.0322, 0.3243], ["Ti", 0.3422, 0.1613, 0.5926], ["Ti", 0.5118, 0.5654, 0.8381], ["O", 0.6968, 0.6509, 0.6414], ["Ti", 0.3276, 0.3805, 0.4072], ["Sc", 0.9359, 0.8899, 0.3449], ["Ti", 0.845, 0.3733, 0.448], ["O", 0.8391, 0.5718, 0.585], ["O", 0.9683, 0.2048, 0.5411], ["O", 0.2401, 0.3475, 0.7167], ["Ti", 0.7791, 0.9535, 0.7323], ["O", 0.3889, 0.0978, 0.887], ["Ti", 0.8362, 0.7692, 0.5895], ["Sc", 0.1031, 0.3671, 0.4894], ["O", 0.496, 0.572, 0.7549], ["O", 0.8038, 0.5239, 0.4497], ["O", 0.3003, 0.5687, 0.6632], ["Ti", 0.3805, 0.735, 0.8399], ["Ti", 0.6281, 0.9077, 0.5939], ["O", 0.638, 0.8717, 0.678], ["Ti", 0.8967, 0.7133, 0.4505], ["N", 0.1326, 0.2422, 0.4249], ["O", 0.5479, 0.4626, 0.5192], ["Ti", 0.9971, 0.8133, 0.7608], ["O", 0.7063, 0.9984, 0.4096], ["O", 0.6141, 0.9867, 0.5182], ["O", 0.3058, 0.5003, 0.4557], ["Ti", 0.0173, 0.6068, 0.3323], ["Ti", 0.0225, 0.0652, 0.5609], ["O", 0.0397, 0.519, 0.4982], ["O", 0.0932, 0.0094, 0.7636], ["O", 0.9827, 0.0016, 0.4853], ["O", 0.1477, 0.6271, 0.3905], ["O", 0.3676, 0.2461, 0.7858], ["O", 0.8268, 0.8103, 0.7452], ["Ti", 0.247, 0.3795, 0.6333], ["O", 0.3038, 0.73, 0.5226], ["Sc", 0.7628, 0.9196, 0.4794], ["O", 0.9308, 0.3947, 0.6378], ["Ti", 0.6952, 0.315, 0.3207], ["N", 0.7891, 0.3187, 0.5264], ["Sc", 0.6873, 0.5896, 0.7265], ["O", 0.5365, 0.2399, 0.594], ["Ti", 0.4596, 0.4183, 0.3049], ["O", 0.4417, 0.033, 0.7181], ["O", 0.1157, 0.9955, 0.3843], ["O", 0.3456, 0.8651, 0.4232], ["O", 0.2394, 0.4753, 0.5648], ["Sc", 0.5315, 0.3065, 0.8542], ["O", 0.5396, 0.7351, 0.8645], ["N", 0.2706, 0.3574, 0.3295], ["Ti", 0.1646, 0.0993, 0.447], ["O", 0.2158, 0.1455, 0.5344], ["N", 0.8013, 0.9332, 0.5772], ["O", 0.6032, 0.2544, 0.7856], ["Ti", 0.296, 0.6782, 0.5964], ["O", 0.5242, 0.5651, 0.2528], ["Ti", 0.9393, 0.4907, 0.569], ["O", 0.0428, 0.4213, 0.3082], ["Ti", 0.0941, 0.4216, 0.8186], ["O", 0.7456, 0.2006, 0.2883], ["O", 0.1137, 0.6403, 0.611], ["O", 0.3781, 0.7401, 0.2561], ["N", 0.6818, 0.2696, 0.4017], ["Sc", 0.3215, 0.7778, 0.3408], ["Sc", 0.5679, 0.3494, 0.4543], ["Sc", 0.546, 0.0321, 0.4314], ["O", 0.9503, 0.7178, 0.368], ["O", 0.3936, 0.366, 0.6119], ["Ti", 0.5444, 0.7322, 0.272], ["N", 0.3766, 0.7509, 0.7603], ["O", 0.5039, 0.9863, 0.336], ["O", 0.7327, 0.4116, 0.8866], ["O", 0.7156, 0.806, 0.3178], ["Ti", 0.8606, 0.555, 0.8248], ["O", 0.6799, 0.097, 0.6181], ["O", 0.4666, 0.707, 0.3466], ["O", 0.9484, 0.1011, 0.327], ["O", 0.3631, 0.2391, 0.4324], ["Ti", 0.0666, 0.28, 0.3519], ["Ti", 0.6091, 0.6951, 0.3886], ["Sc", 0.6136, 0.4535, 0.6026], ["O", 0.0881, 0.2482, 0.818], ["O", 0.8363, 0.486, 0.3034], ["O", 0.986, 0.7467, 0.8342], ["N", 0.2899, 0.5393, 0.8298], ["Ti", 0.627, 0.1613, 0.5494], ["O", 0.2974, 0.9781, 0.5892], ["N", 0.8827, 0.5909, 0.7452], ["O", 0.9698, 0.3301, 0.4148], ["Ti", 0.1955, 0.7222, 0.4626], ["O", 0.0739, 0.7844, 0.4787], ["O", 0.1486, 0.7374, 0.2914], ["H", 0.9696, 0.3742, 0.2798], ["H", 0.3286, 0.7417, 0.2225], ["H", 0.6177, 0.9641, 0.2205], ["H", 0.4898, 0.048, 0.3111], ["H", 0.1916, 0.7959, 0.8628], ["H", 0.3606, 0.9987, 0.8764], ["H", 0.3251, 0.0882, 0.9175], ["H", 0.7822, 0.3678, 0.9025]]}, "structure_after_r2scan": {"lattice_angstrom": [[11.0, 0.0, 0.0], [-5.5, 9.526, 0.0], [0.0, 0.0, 23.381]], "sites_fractional": [["Mo", 0.2027, 0.7529, 0.0724], ["S", 0.8711, 0.4199, 0.0053], ["S", 0.8689, 0.4195, 0.1388], ["Mo", 0.3699, 0.0864, 0.0722], ["S", 0.037, 0.7525, 0.0048], ["S", 0.0353, 0.7526, 0.1388], ["Mo", 0.2022, 0.2525, 0.0717], ["S", 0.8692, 0.9188, 0.0047], ["S", 0.8698, 0.9192, 0.1385], ["Mo", 0.3683, 0.5848, 0.0723], ["S", 0.0358, 0.2529, 0.0048], ["S", 0.0354, 0.2516, 0.1388], ["Mo", 0.5362, 0.9196, 0.0724], ["S", 0.2026, 0.5861, 0.0054], ["S", 0.2013, 0.5851, 0.1389], ["Mo", 0.5355, 0.42, 0.0719], ["S", 0.2031, 0.0859, 0.005], ["S", 0.2022, 0.0856, 0.1386], ["Mo", 0.7033, 0.7521, 0.0717], ["S", 0.3683, 0.4198, 0.0054], ["S", 0.3676, 0.4172, 0.1388], ["Mo", 0.8694, 0.0858, 0.0715], ["S", 0.5353, 0.7522, 0.0056], ["S", 0.5361, 0.7505, 0.138], ["Mo", 0.7029, 0.2539, 0.0713], ["S", 0.3698, 0.9189, 0.0062], ["S", 0.3698, 0.9205, 0.1394], ["Mo", 0.8696, 0.5861, 0.0715], ["S", 0.5355, 0.2539, 0.0053], ["S", 0.5367, 0.2537, 0.1387], ["Mo", 0.0358, 0.9187, 0.0715], ["S", 0.7024, 0.5858, 0.0046], ["S", 0.7035, 0.5858, 0.1386], ["Mo", 0.0356, 0.4187, 0.0722], ["S", 0.702, 0.0857, 0.0047], ["S", 0.7043, 0.0894, 0.1376], ["O", 0.9646, 0.4548, 0.8444], ["O", 0.0984, 0.4683, 0.7436], ["O", 0.2851, 0.8121, 0.8744], ["O", 0.5157, 0.2883, 0.2926], ["N", 0.5322, 0.4918, 0.378], ["O", 0.4925, 0.7084, 0.5808], ["O", 0.6481, 0.9609, 0.7743], ["Sc", 0.8899, 0.1847, 0.6257], ["Sc", 0.4482, 0.568, 0.5181], ["O", 0.38, 0.8252, 0.6483], ["Ti", 0.1786, 0.1824, 0.7661], ["O", 0.0082, 0.893, 0.6014], ["O", 0.8937, 0.1024, 0.7033], ["O", 0.5014, 0.1345, 0.4896], ["Ti", 0.3148, 0.5419, 0.7409], ["O", 0.6651, 0.5309, 0.8186], ["Sc", 0.0178, 0.5573, 0.6918], ["Ti", 0.2752, 0.9208, 0.6653], ["O", 0.5832, 0.3792, 0.6909], ["O", 0.4374, 0.3974, 0.8829], ["O", 0.7999, 0.7259, 0.512], ["Ti", 0.5008, 0.8893, 0.7221], ["O", 0.8068, 0.8025, 0.4115], ["O", 0.6548, 0.9234, 0.2439], ["Ti", 0.4817, 0.2133, 0.7301], ["O", 0.2984, 0.1079, 0.6714], ["O", 0.5719, 0.7202, 0.4604], ["O", 0.1168, 0.7834, 0.7059], ["O", 0.0909, 0.1898, 0.6241], ["Sc", 0.731, 0.0261, 0.3233], ["Ti", 0.3365, 0.1454, 0.5927], ["Ti", 0.5027, 0.5462, 0.8387], ["O", 0.6909, 0.6375, 0.6411], ["Ti", 0.3247, 0.3712, 0.4066], ["Sc", 0.9333, 0.8841, 0.3437], ["Ti", 0.8405, 0.3623, 0.4464], ["O", 0.8339, 0.5593, 0.5854], ["O", 0.9646, 0.1947, 0.5402], ["O", 0.2357, 0.3326, 0.7163], ["Ti", 0.7745, 0.94, 0.7319], ["O", 0.3909, 0.0857, 0.8896], ["Ti", 0.8311, 0.756, 0.5884], ["Sc", 0.1003, 0.3566, 0.489], ["O", 0.4867, 0.553, 0.7564], ["O", 0.8006, 0.5143, 0.4472], ["O", 0.2961, 0.5541, 0.6632], ["Ti", 0.3678, 0.7126, 0.8421], ["Ti", 0.625, 0.896, 0.5933], ["O", 0.6318, 0.8588, 0.6782], ["Ti", 0.8937, 0.7036, 0.4481], ["N", 0.1295, 0.2339, 0.4238], ["O", 0.5468, 0.4538, 0.52], ["Ti", 0.9893, 0.7951, 0.7607], ["O", 0.7017, 0.9864, 0.4086], ["O", 0.6109, 0.9752, 0.5171], ["O", 0.303, 0.4899, 0.4556], ["Ti", 0.0115, 0.5945, 0.3313], ["Ti", 0.0187, 0.0513, 0.5604], ["O", 0.033, 0.5063, 0.4971], ["O", 0.0872, 0.9919, 0.7624], ["O", 0.9794, 0.9927, 0.484], ["O", 0.1434, 0.6169, 0.389], ["O", 0.3629, 0.2282, 0.7851], ["O", 0.8199, 0.7944, 0.7447], ["Ti", 0.2425, 0.3653, 0.6333], ["O", 0.2981, 0.7154, 0.522], ["Sc", 0.7603, 0.9114, 0.4782], ["O", 0.9242, 0.38, 0.636], ["Ti", 0.6841, 0.3044, 0.3209], ["N", 0.7782, 0.308, 0.5244], ["Sc", 0.6778, 0.576, 0.7265], ["O", 0.5309, 0.2252, 0.5945], ["Ti", 0.4559, 0.4141, 0.3033], ["O", 0.4349, 0.0171, 0.7185], ["O", 0.1147, 0.9886, 0.3829], ["O", 0.3422, 0.8531, 0.4222], ["O", 0.2363, 0.4633, 0.5648], ["Sc", 0.5278, 0.2911, 0.8532], ["O", 0.5275, 0.7139, 0.8663], ["N", 0.2667, 0.3499, 0.328], ["Ti", 0.161, 0.09, 0.4462], ["O", 0.2117, 0.1298, 0.5336], ["N", 0.7984, 0.9225, 0.5767], ["O", 0.603, 0.2428, 0.7844], ["Ti", 0.2903, 0.6632, 0.5963], ["O", 0.5165, 0.5624, 0.2508], ["Ti", 0.9338, 0.4784, 0.5678], ["O", 0.0314, 0.408, 0.3076], ["Ti", 0.0811, 0.3992, 0.8156], ["O", 0.7424, 0.1956, 0.2883], ["O", 0.1077, 0.6253, 0.61], ["O", 0.3823, 0.751, 0.2523], ["N", 0.6749, 0.258, 0.4015], ["Sc", 0.3173, 0.7712, 0.3396], ["Sc", 0.5652, 0.3371, 0.4561], ["Sc", 0.5418, 0.0202, 0.431], ["O", 0.9499, 0.7125, 0.3657], ["O", 0.3877, 0.3509, 0.6113], ["Ti", 0.541, 0.7295, 0.2715], ["N", 0.3715, 0.734, 0.7623], ["O", 0.502, 0.9778, 0.3356], ["O", 0.726, 0.3944, 0.8876], ["O", 0.7117, 0.8019, 0.3163], ["Ti", 0.8525, 0.538, 0.8241], ["O", 0.6748, 0.0836, 0.6173], ["O", 0.4614, 0.7003, 0.346], ["O", 0.945, 0.092, 0.3258], ["O", 0.361, 0.232, 0.4324], ["Ti", 0.0639, 0.2706, 0.3508], ["Ti", 0.6053, 0.6889, 0.3876], ["Sc", 0.6097, 0.4399, 0.603], ["O", 0.0776, 0.2269, 0.8148], ["O", 0.8262, 0.4762, 0.3061], ["O", 0.977, 0.7281, 0.8341], ["N", 0.2763, 0.5183, 0.8302], ["Ti", 0.6205, 0.1478, 0.549], ["O", 0.2919, 0.9623, 0.5895], ["N", 0.8726, 0.574, 0.7449], ["O", 0.9645, 0.3181, 0.4142], ["Ti", 0.1916, 0.7102, 0.4617], ["O", 0.0717, 0.7744, 0.4765], ["O", 0.1433, 0.7198, 0.2884], ["H", 0.9458, 0.3512, 0.2856], ["H", 0.2981, 0.6862, 0.2319], ["H", 0.6025, 0.9578, 0.2229], ["H", 0.4886, 0.0367, 0.3087], ["H", 0.1864, 0.7808, 0.8682], ["H", 0.3593, 0.9852, 0.8803], ["H", 0.3234, 0.0822, 0.9171], ["H", 0.7779, 0.3501, 0.9001]]}, "definitions": "The barrier for holes is the channel's valence edge less the insulator's, and that for electrons is the insulator's conduction edge less the channel's. By our own rule, the glass's valence edge passes over one filled level for every 20 anions, which in oxides usually puts it 0.2 to 0.7 eV under the highest, and with nitrogen can put it further. Its conduction edge passes over up to as many empty levels that are spread over fewer than ten atoms.", "run_times": ["r²SCAN and HSE06 on the channel in our DFT code, 2 runs (3 to 12 atoms): 8 to 30 s each on 16 vCPUs (AMD EPYC, Intel Xeon).", "melt, quench and vibrations of the glass with PET-MAD, 6 runs (102 atoms): 2,116 to 2,300 s each on 4 vCPUs (AMD EPYC).", "r²SCAN relaxation of the glass in our DFT code, 6 runs (102 atoms): 143 to 603 s each on 16 vCPUs (AMD EPYC, Intel Xeon).", "levels of the glass in our DFT code, once with HSE06 and twice with dielectric-dependent PBE0, 6 runs (102 atoms): 251 to 407 s each on 16 vCPUs (AMD EPYC, Intel Xeon).", "melt and quench of the film with PET-MAD, 16 runs (130 atoms): 1,699 to 2,487 s each on 4 vCPUs (AMD EPYC).", "relaxation of the sheet on the film with PET-MAD and D3, 16 runs (166 atoms): 475 to 849 s each on 4 vCPUs (AMD EPYC).", "r²SCAN+rVV10 relaxation of the stack in our DFT code, 16 runs (166 atoms): 68 to 219 s each on 16 vCPUs (AMD EPYC, Intel Xeon)."]}